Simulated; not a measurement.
{"material": "amorphous Si₆₂Ca₂₆B₁₂ oxynitride with 41% N", "nominal_atomic_percent": {"B": 5.01, "Ca": 10.86, "N": 23.88, "O": 34.36, "Si": 25.9}, "how_its_cells_were_made": "The learned potential PET-MAD-S 1.6 cooled 6 melts of about 99 atoms (starting temperature 3500 to 4300 K) at 97 to 120 K/ps, with its pressure corrected to DFT's, to 45% of their starting temperature, and then to 300 K in a few ps. VASP, in r²SCAN+rVV10 without spin, then relaxed each glass's atoms and volume at 0 K. Springs kept the hot anions from pairing. So fast a quench leaves more disorder than a real glass has, and the composition may really crystallise or unmix.", "caution": "Some of these results are doubtful; see the notes after them.", "cells": 6, "density": {"method": "The volume that VASP's r²SCAN+rVV10 gave after the learned potential's quench.", "known_error": "It was 4% from the measured density (root mean square) in 45 oxide glasses and dense films.", "g_per_cm3": 2.76}, "thermal_conductivity": {"method": "Calculated by the harmonic theory of Allen and Feldman, in r²SCAN+rVV10 without spin, by our plane-wave PAW DFT code. That relaxed each cell's atoms again at its volume, to 0.003 eV/Å, and found its force constants by perturbation theory, at 500 eV and Γ. They were interpolated to 4×4×4 wavevectors, with the long-ranged forces of the Born charges. A mode's diffusivity sums its couplings to the others by the heat flux, and we gave that sum's delta function a Gaussian's standard deviation of 1.5 to 1.6 meV, which is four spacings of the lower half of the modes. The modes have Bose–Einstein statistics, and the structure is frozen at every temperature. Anharmonicity, the long free paths of sound waves, any electrons' heat and a film's interfaces are left out.", "known_error": "It usually reads low, and it failed its check on films. For about 55 bulk oxide glasses at room temperature, it gave a median 0.8 of the measured value, and 0.65 to 1.1 for eight in ten. About a quarter of those were measured as diffusivities, which we multiplied by our own heat capacities. For 19 oxide and nitride films the median was 0.8 too, but that range was 0.5 to 1.6, and it predicted the changes between one laboratory's films no better than assuming none. In–Zn and In–Ga–Zn oxides read 0.45 to 0.75, and no oxide of Hf or Zr could be checked. Other temperatures are nearly unchecked, and the cold values can be much lower still, as Si₃N₄'s was at 100 K.", "numerical_tests": "In tests on three to fourteen oxide cells each, other k-points, a higher cutoff or HSE06 moved the value at 300 K by under 2%. Twice the atoms moved Al₂O₃'s by 2%, and SiO₂'s by −1 ± 8%. VASP's force constants, with our own sum, agreed within 3% in two cells.", "at_300_k_w_per_m_k": 0.883, "its_standard_error_over_the_cells": 0.03, "by_cell_at_300_k_w_per_m_k": {"1": 0.867, "2": 0.906, "3": 0.908, "4": 0.751, "5": 0.956, "6": 0.911}, "thermal_diffusivity_at_300_k_mm2_per_s": 0.443, "by_temperature_w_per_m_k": {"100 K": 0.414, "150 K": 0.595, "200 K": 0.722, "250 K": 0.814, "300 K": 0.883, "400 K": 0.977, "500 K": 1.03, "600 K": 1.07}}, "minimum_thermal_conductivity": {"method": "Cahill and Pohl's formula, for comparison, with the speeds of sound from Voigt's averages of VASP's r²SCAN+rVV10 elastic constants. For those a learned potential proposed how the ions follow a strain.", "known_error": "For about 75 oxides and nitrides, the value at 300 K was a median 1.0 times the measured one, and 0.7 to 1.6 for eight in ten. Such cells' Young's moduli average about a fifth under the measured ones, so the speeds are probably a tenth low.", "longitudinal_and_transverse_speeds_km_per_s": [6.85, 3.85], "at_300_k_w_per_m_k": 1.2, "at_high_temperature_w_per_m_k": 1.5}, "thermodynamics": {"method": "Our harmonic sums over the same r²SCAN+rVV10 modes of our DFT code, at constant volume.", "known_error": "They weren't checked against measurements. They leave out anharmonicity, expansion, the glass transition and the configurational entropy.", "heat_capacity_j_per_g_k": {"100 K": 0.25, "150 K": 0.401, "200 K": 0.529, "250 K": 0.635, "300 K": 0.724, "400 K": 0.856, "500 K": 0.944, "600 K": 1.0}, "vibrational_entropy_at_300_k_j_per_k_and_mole_of_atoms": 14.0, "zero_point_energy_mev_per_atom": 100.0}, "vibrations": {"method": "Our sums over the same harmonic r²SCAN+rVV10 modes and Allen–Feldman diffusivities of our DFT code, with the cells pooled. A participation ratio is 1 where all atoms share a mode's energy equally.", "known_error": "They weren't checked against measurements. In four cells of various glasses, VASP's wavenumbers agreed within about 5 cm⁻¹ (root mean square). So small a cell describes the lowest band poorly, and overstates a localised mode's participation ratio.", "columns": ["per cent of the modes", "their mean diffusivity in mm²/s", "per cent of the conductivity at 300 K", "their mean participation ratio at Γ", "per cent of the infrared intensity at Γ, by the Born charges of every cell"], "by_wavenumber_per_cm": {"0 to 100": [4.3, 0.9, 14.2, 0.24, 0.6], "100 to 200": [13.0, 0.596, 27.6, 0.33, 1.8], "200 to 300": [13.5, 0.495, 21.9, 0.41, 3.7], "300 to 400": [12.3, 0.41, 14.8, 0.46, 4.8], "400 to 500": [11.2, 0.357, 10.2, 0.43, 6.8], "500 to 600": [7.6, 0.265, 4.4, 0.35, 5.4], "600 to 700": [6.4, 0.193, 2.1, 0.28, 4.1], "700 to 800": [6.5, 0.176, 1.6, 0.24, 7.9], "800 to 900": [6.0, 0.158, 1.0, 0.2, 14.9], "900 to 1000": [7.3, 0.171, 1.0, 0.17, 19.6], "1000 to 1100": [5.7, 0.218, 0.8, 0.17, 13.3], "1100 to 1200": [3.6, 0.18, 0.3, 0.09, 7.3], "1200 to 1300": [1.0, 0.097, 0.0, 0.05, 2.5], "1300 to 1400": [1.0, 0.058, 0.0, 0.03, 3.9], "1400 to 1500": [0.5, 0.049, 0.0, 0.03, 1.9], "1500 to 1600": [0.1, 0.213, 0.0, 0.03, 0.1], "1800 to 1900": [0.1, 0.067, 0.0, 0.03, 1.3]}}, "dielectric_response": {"method": "Perturbation theory in r²SCAN+rVV10 by our DFT code, on a shifted 2×2×2 mesh, with the ions' part from the harmonic modes at Γ. One soft mode can dominate that part in a cell, so these are medians over every cell.", "known_error": "These weren't themselves checked against measurements. In 356 oxide cells both constants were a median 2% above those of a method in VASP, whose static constant erred by about 25% against measured oxides. That one was 1.6 to 1.8 times too high for five of nine films with much La or Zr, and only 0.4 to 0.6 of the four highest measured constants, those of Nb₂O₅, SrTa₂O₆, LaLuO₃ and a bismuth borate.", "electronic_dielectric_constant": 3.12, "static_dielectric_constant": 8.96, "mean_born_charges_e": {"B": 2.05, "Ca": 2.41, "N": -2.19, "O": -1.88, "Si": 3.14}}, "notes_on_the_results": {"caution": ["In these cells, as last relaxed in r²SCAN+rVV10 by our DFT code, boron has only two neighbours within 2 Å at 3 of 30 sites. The learned potential's fast quench often leaves such atoms, which a real glass needn't have. In r²SCAN+rVV10, cells with them typically have a harmonic mode at 1,800 to 2,100 cm⁻¹, which cells without them lack."]}, "run_times": ["r²SCAN+rVV10 relaxation, perturbation theory with a field and Allen–Feldman sums in our DFT code, 6 runs (96 to 103 atoms): 374 to 440 s each on 16 vCPUs (AMD EPYC)."]}